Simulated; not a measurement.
{"formula": "InMoO4", "space_group": "P-3m1", "property": "lattice thermal conductivity", "of": {"temperature_K": 300}, "method": {"name": "harmonic phonons by finite displacements in r²SCAN+U", "program": "Our DFT code for the forces and phonopy 4.13 for the interpolation, with our own scripts for the force constants and sums", "known_error": "In our tests of r²SCAN, 11 of 136 crystals with a measured structure had an imaginary mode, and in 7 crystals whose lowest mode was at 20i to 73i cm⁻¹, VASP's lay within 9 cm⁻¹ of it."}, "notes": ["The remaining notes are on the crystal's structure and ground state.", "In our tests on oxides, the gap in r²SCAN with a U missed measured ones by 0.5 eV on average, and was about as often too wide as too narrow."], "caution": "Some of these results are doubtful; see the notes after them.", "structure": {"cell": {"a": 5.861, "c": 7.31}, "sites": [["In", "1a", 0, 0, 0], ["In", "1b", 0, 0, 0.5], ["Mo", "2d", "1/3", "2/3", 0.2462], ["O", "2d", "1/3", "2/3", 1.0111], ["O", "6i", 0.1665, 0.8335, 0.3221]], "relaxed_in": "r²SCAN+U (U = 2.7 eV on Mo)", "starting_structure": "a calculated one from the Open Quantum Materials Database"}, "values": {"conductivity_W_per_m_K": null}, "ground_state": {"method": "r²SCAN+U", "program": "our DFT code", "energy_above_hull_meV_per_atom": 157, "magnetic_order": "none"}, "notes_on_the_results": {"notes": ["No conductivity was calculated, since the Boltzmann equation needs every phonon to be real.", "There are imaginary modes at 3 of the 4 wavevectors that were calculated. The lowest calculated mode is 59i cm⁻¹ at M. It has 58% of its kinetic energy on O and 40% on In. O moves furthest. So the crystal would distort at 0 K, unless zero-point motion prevents it. Heat can make such a structure stable, which harmonic phonons can't show.", "The remaining notes are on the crystal's structure and ground state.", "Another structure of this formula, one from Alexandria in space group Cmmm, lies 149 meV per atom below the crystal."]}, "run_times": {"this_property": ["Our DFT code, r²SCAN+U single point (12 atoms, 144 k-points): 15 s on 4 vCPUs (AMD EPYC).", "Our DFT code, r²SCAN+U single point, 41 runs: from 12 s (12 atoms, 144 k-points) to 41 s (24 atoms, 72 k-points) on 16 vCPUs (AMD EPYC), summing to 15 min.", "Our DFT code, r²SCAN+U DFPT permittivity and Born charges with their ground state (12 atoms, 4×4×4 k-mesh): 44 s on 16 vCPUs (AMD EPYC).", "phonopy, phonon spectrum and thermal properties from given force constants (12 atoms): 3 s on 4 vCPUs (AMD EPYC).", "phonopy, phonon density of states from given force constants (12 atoms): 2 s on 4 vCPUs (AMD EPYC).", "Together these used 4.3 vCPU-hours."]}}